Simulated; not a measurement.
{"formula": "C14H10N2O6V", "space_group": "P-1", "property": "Bader charges", "method": {"name": "r²SCAN+rVV10, with Bader's analysis of the density", "program": "our DFT code", "known_error": "In our tests on over 100 crystals, our DFT code's and VASP's mean charges of an element differed by 0.01 e in the median, and by about 0.3 e at most, in perchlorates, where our DFT code's match a calculation with all the electrons."}, "notes": ["Sites are numbered by element in the order of the structure's list, and are given only where an element's atoms differ by 0.05 e or more.", "A Bader charge is not an oxidation state: in a salt it's usually smaller, and in an alloy it also counts how the atoms share the space.", "Our own script averages the atoms' charges, and gives any maximum of the density on a bond between two like atoms of a non-metal or metalloid to those atoms.", "The remaining notes are on the crystal's structure and ground state.", "Without a U, the gap in r²SCAN+rVV10 of a compound with moments on an open d shell can be several times too narrow.", "r²SCAN+rVV10 can choose the wrong magnetic order, or give one to a crystal that really has none."], "caution": "The crystal's structure or ground state is in some doubt; see the notes after the results.", "structure": {"cell": {"a": 7.525, "b": 9.655, "c": 9.609, "alpha": 90.54, "beta": 73.84, "gamma": 82.01}, "sites": [["N", "2i", 0.0514, 0.1556, 0.1876], ["N", "2i", 0.1778, 0.6825, 0.5914], ["H", "2i", 0.0923, 0.7504, 0.1762], ["H", "2i", 0.1588, 0.229, 0.5823], ["H", "2i", 0.1906, 0.5335, 0.9476], ["H", "2i", 0.2502, 0.1341, -0.0098], ["H", "2i", 0.2882, 0.8726, 0.9766], ["H", "2i", 0.2761, 0.6579, 0.8544], ["H", "2i", 0.2888, 0.4881, 0.4925], ["H", "2i", 0.3799, 0.0788, 0.3825], ["H", "2i", 0.5147, 0.5786, 0.2835], ["H", "2i", 0.5158, 0.835, 0.2686], ["V", "2i", 0.0098, 0.3962, 0.2333], ["C", "2i", 0.0484, 0.0564, 0.7028], ["C", "2i", 0.0557, 0.9094, 0.7041], ["C", "2i", 0.0803, 0.8637, 0.1793], ["C", "2i", 0.1693, 0.0778, 0.0769], ["C", "2i", 0.1674, 0.116, 0.5829], ["C", "2i", 0.1801, 0.8226, 0.5863], ["C", "2i", 0.1891, 0.9315, 0.069], ["C", "2i", 0.2885, 0.0324, 0.4721], ["C", "2i", 0.2962, 0.599, 0.4845], ["C", "2i", 0.2991, 0.8836, 0.4709], ["C", "2i", 0.3869, 0.3593, 0.0643], ["C", "2i", 0.3874, 0.3231, 0.2207], ["C", "2i", 0.4213, 0.6506, 0.3677], ["C", "2i", 0.422, 0.7927, 0.3598], ["O", "2i", 0.0562, 0.4452, 0.7065], ["O", "2i", 0.1593, 0.6172, 0.8959], ["O", "2i", 0.2186, 0.3987, 0.0532], ["O", "2i", 0.2257, 0.3372, 0.3124], ["O", "2i", 0.4636, 0.7159, 0.7513], ["O", "2i", 0.4693, 0.6514, 0.0341]], "relaxed_in": "r²SCAN+rVV10", "starting_structure": "a measured one from the Crystallography Open Database"}, "values": {"mean_charges_e": {"N": -1.35, "H": 0.21, "V": 2.09, "C": 0.39, "O": -1.17}, "charges_of_unlike_sites_e": {"H1": 0.13, "H2": 0.13, "H3": 0.65, "H4": 0.07, "H5": 0.1, "H6": 0.65, "H7": 0.14, "H8": 0.08, "H9": 0.1, "H10": 0.07, "C1": -0.01, "C2": 0.53, "C3": -0.02, "C4": 0.56, "C5": -0.03, "C6": 0.52, "C7": -0.02, "C8": -0.03, "C9": 0.55, "C10": 0.01, "C11": 1.73, "C12": 1.73, "C13": 0.01, "C14": -0.01, "O1": -0.84, "O2": -1.26, "O3": -1.24, "O4": -1.22, "O5": -1.25, "O6": -1.22}, "mean_basin_volumes_Å3": {"N": 12.7, "H": 5.4, "V": 7.6, "C": 9.6, "O": 16.8}}, "ground_state": {"method": "r²SCAN+rVV10", "program": "our DFT code", "energy_above_hull_meV_per_atom": 185, "magnetic_order": "ferromagnetic", "kind_of_order_is_decided_in_this_method": false}, "notes_on_the_results": {"notes": ["The basins leave out 3% of the cell, where the density is under 0.001 electrons per bohr³.", "The remaining notes are on the crystal's structure and ground state.", "The magnetic order is undecided, since the lowest states are too close to rank with confidence.", "The gap depends on the order: in r²SCAN+rVV10 and on the same k-points, another state, with opposed spins and no net moment, has a gap that is 0.09 eV wider."]}, "run_times": {"this_property": ["Our DFT code, r²SCAN+rVV10 single point with Bader charges (66 atoms, 60 k-points, spin-polarised): 2.4 min on 16 vCPUs (AMD EPYC)."]}}